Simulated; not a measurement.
{"fragment": "Zr(N(CH3)2)3Cp", "formula": "ZrC11H23N3", "abbreviations": {"Cp": "cyclopentadienyl, C5H5"}, "face": "ZrSi₂(021)", "about": "Part of a network of reactions for the thermal atomic layer deposition of ZrSi2 on itself. The slab was cut from the crystal at rev-vdW-DF2's lattice (a = 3.698, b = 14.789, c = 3.674 Å), and is 8.9 Å thick, with its lowest 56% of atoms held and Si outermost. In rev-vdW-DF2 it had the lowest surface energy, by only 2.8%, of 36 endings of 9 low-index faces that aren't polar, each in its smallest cell, at chemical potentials midway between those of the film's equilibria with its two neighbouring solids. In rev-vdW-DF2's tests of this slab with Cl, CO and an adatom, a finer k-mesh than the energies' moved an energy of adsorption by up to 0.02 eV (1.3%), a wider cell (where the site was the same) by 0.03 eV (2.3%), and more held layers by 0.10 eV (7.1%), where the percentages are of those energies' mean size. By rev-vdW-DF2's static energies this ending would take up more Si even at the film's Si-poor limit, so a lone fragment here binds to a face that would probably be partly covered.", "method": "Plane-wave PAW DFT. rev-vdW-DF2 made the structures and vibrations, from starts that learned potentials proposed, and r²SCAN+rVV10, optB88-vdW and RPBE are single points on those structures. optB88-vdW is close kin to rev-vdW-DF2, so their agreement shows little, and RPBE has no dispersion, so it binds large fragments too weakly. A star marks what is adsorbed. Each fragment is alone in its cell on a clean face, where a film that grows is crowded and rough. Energies are electronic, with no zero-point energy unless they say so. The slab is Zr30Si60, with its lowest 50 atoms held, in a cell of 1.53 nm² by 30 Å, with a dipole correction. Its k-mesh is 2×2 shifted for structures and 2×2 shifted for energies, which are extrapolated from a Gaussian smearing of 0.2 eV. Each energy had a search for lower electronic states. rev-vdW-DF2's also tested for a magnet, and the other methods have spin only where it found one. Free molecules and solids were relaxed in rev-vdW-DF2 too, in cells and meshes of their own, and each method has one cutoff for them and the slab. Atoms count as bonded within 1.22 times the sum of their covalent radii plus 0.1 Å, and hollows of different stacking aren't told apart. Wavenumbers are with the slab held still, so by the reduced mass the stretch of a bond to one of its atoms is too low, by up to about half where that atom is much the lighter.", "search": "The learned potential PET-MAD relaxed 112 starts, which were made by bringing the free molecule down onto the face, so a form that lies behind a barrier isn't among them. It then tried 96 changes to the lowest. Another learned potential relaxed 144 more starts. DFT relaxed 4 of the proposed structures. Its metal stayed off the slab. ", "known_errors": ["Against 9 binding energies of H, O and small molecules on Ru, Rh and Ir, derived from measurements, the mean absolute error was 0.33 eV (29% of the mean size) in rev-vdW-DF2, 0.49 (43%) in r²SCAN+rVV10, 0.33 (29%) in optB88-vdW and 0.29 (25%) in RPBE. In rev-vdW-DF2, all of them were too strong. RPBE's error is mostly that of NH₃ and two alkanes, which it binds too weakly or not at all. In rev-vdW-DF2, 7 differences between them of over 0.2 eV (0.61 on average) were 25% off, and 100% had the right sign. So rev-vdW-DF2 missed our pass mark (0.2 eV and 25%, with differences under 50% off and 85% right in sign). Trends between faces are barely tested. No measured case had a halogen, a precursor or a large ligand, or was on Mo or a compound.", "In all 26 whole reactions that were checked against tabulated enthalpies (of metal halides, carbonyls and RuO₄), all four methods put the way from the gaseous precursor to the film too far uphill, by a mean 1.6 to 1.9 eV a molecule (47% to 57% of the mean size). Their spread doesn't show this error, and how it's shared among the steps is unknown.", "A random 75 early fragments were searched again, about three times as hard and from another seed. In rev-vdW-DF2 that found a state over 0.1 eV lower (3% of a mean formation energy) in 6 of them, by at most 0.8 eV. The larger ones among them had had about 50 to 65 starts on PET-MAD, where later ones have 112."], "adsorption_energy_eV": {"reaction": "Zr(N(CH3)2)3Cp(g) → Zr(N(CH3)2)3(Cp)*", "rev-vdW-DF2": -1.37, "r²SCAN+rVV10": -1.52, "optB88-vdW": -1.5, "RPBE": 0.45, "range": "1.97 eV, 163% of their mean size (0.15 eV without RPBE)", "signs": "differ, but only by RPBE's"}, "formation_energy_eV": {"reaction": "Zr(solid) + 11 CH4(g) + 3 NH3(g) → Zr(N(CH3)2)3(Cp)* + 15 H2(g)", "rev-vdW-DF2": 7.77, "r²SCAN+rVV10": 8.9, "optB88-vdW": 7.31, "RPBE": 11.86, "range": "4.55 eV, 51% of their mean size (1.59 eV without RPBE)", "signs": "agree"}, "desorption": {"about": "Whole, by detailed balance with an ideal gas, assuming that every collision sticks with no barrier, on 15 sites a nm². It may react sooner. The adsorbate's atoms vibrate harmonically on a rigid slab, with imaginary modes and those under 50 cm⁻¹ raised to that, which understates the entropy of what is loosely bound.", "°C": [200, 300, 400], "rev-vdW-DF2_zero_point_change_on_adsorbing_eV": 0.08, "free_energy_of_adsorption_at_10_Pa_eV": {"rev-vdW-DF2": [0.32, 0.66, 0.99], "r²SCAN+rVV10": [0.17, 0.51, 0.84], "optB88-vdW": [0.19, 0.53, 0.86]}, "log10_rate_constant_per_s": {"rev-vdW-DF2": [7.1, 9.4, 11.0], "r²SCAN+rVV10": [5.5, 8.1, 9.9], "optB88-vdW": [5.7, 8.3, 10.1], "range": [1.6, 1.3, 1.1]}, "unbound_at_this_structure_or_too_weakly_bound_for_a_rate_in": ["RPBE"]}, "in_rev-vdW-DF2": {"bonded": "N to 1 Si", "bonds_to_the_slab_Å": {"N24–Si(s)": [1.98]}, "own_bonds_Å": {"Zr1–C2": 2.75, "Zr1–N6": 2.03, "C2–N6": 1.45, "N6–C7": 1.45, "Zr1–N15": 2.07, "C11–N15": 1.45, "N15–C16": 1.45, "Zr1–N24": 2.39, "C20–N24": 1.49, "N24–C25": 1.49, "Zr1–C29": 2.51, "Zr1–C31": 2.54, "C29–C31": 1.42, "Zr1–C33": 2.56, "C31–C33": 1.42, "Zr1–C35": 2.53, "C33–C35": 1.42, "Zr1–C37": 2.52, "C29–C37": 1.42, "C35–C37": 1.42}, "bader_charge_e": -0.09, "bader_charges_e": {"Zr1": 2.16, "C2": 0.29, "N6": -1.15, "C7": 0.35, "C11": 0.34, "N15": -1.13, "C16": 0.35, "C20": 0.26, "N24": -1.32, "C25": 0.27, "C29": -0.17, "C31": -0.17, "C33": -0.14, "C35": -0.14, "C37": -0.14}, "work_function_eV": {"clean": 4.93, "with_it": 3.52}, "largest_move_of_a_slab_atom_Å": 0.19, "wavenumbers_cm-1": "25 34 43 51 58 66 80 94 102 104 121 141 157 188 196 197 203 212 222 232 240 250 264 265 275 298 300 303 318 327 333 359 426 454 520 525 600 604 784 793 798 831 835 850 884 887 912 944 990 1005 1011 1034 1038 1041 1050 1056 1058 1062 1074 1092 1112 1117 1124 1132 1153 1182 1225 1231 1246 1355 1359 1363 1373 1382 1386 1397 1405 1410 1412 1419 1420 1423 1427 1429 1431 1434 1437 1441 1449 1458 1461 2828 2850 2856 2859 2864 2874 2878 2886 2892 2896 2904 2936 2972 2991 3015 3016 3029 3039 3092 3120 3130 3138 3150", "poses_and_their_eV_above_it_on_the_structures_mesh": [["N to 1 Si", 0.0], ["N to 1 Si", 0.03], ["C to 1 Si", 0.58]], "structure_Å": "Zr1 0.00 0.00 3.42; C2 -1.01 -2.45 2.66; H3 -0.98 -2.87 1.63; H4 -1.76 -1.62 2.63; H5 -1.43 -3.22 3.33; N6 0.29 -1.98 3.09; C7 1.26 -3.05 3.14; H8 2.27 -2.67 3.34; H9 1.00 -3.79 3.93; H10 1.29 -3.60 2.18; C11 -1.51 1.05 5.91; H12 -2.60 1.13 6.08; H13 -1.02 1.02 6.90; H14 -1.19 1.98 5.41; N15 -1.19 -0.12 5.11; C16 -1.55 -1.32 5.83; H17 -2.64 -1.37 6.02; H18 -1.05 -1.36 6.83; H19 -1.26 -2.22 5.28; C20 -2.94 0.92 2.56; H21 -3.05 1.04 3.65; H22 -3.17 -0.11 2.28; H23 -3.67 1.58 2.06; N24 -1.55 1.28 2.13; C25 -1.36 2.72 2.44; H26 -1.46 2.91 3.52; H27 -0.38 3.07 2.08; H28 -2.14 3.33 1.93; C29 1.41 1.96 4.09; H30 0.93 2.92 4.27; C31 1.95 1.53 2.84; H32 1.94 2.09 1.91; C33 2.52 0.25 3.04; H34 3.01 -0.35 2.27; C35 2.33 -0.12 4.40; H36 2.65 -1.04 4.87; C37 1.66 0.95 5.05; H38 1.38 0.98 6.10; Si(s) -1.51 1.00 0.17"}, "run_times": ["a search for a fragment's poses with the learned potential PET-MAD (128 atoms): 1,498 s on 16 vCPUs (AMD EPYC).", "relaxations with a learned potential, and not DFT (128 atoms): 42 s on one shared H100.", "rev-vdW-DF2 relaxation of a slab, 5 runs (90 to 128 atoms): 52 to 1,007 s each on 16 vCPUs (AMD EPYC, Intel Xeon).", "rev-vdW-DF2 single point on a slab, with a search for lower electronic states, 3 runs (90 to 128 atoms): 37 to 485 s each on 16 vCPUs (AMD EPYC, Intel Xeon).", "r²SCAN+rVV10 single point on a slab, with a search for lower electronic states, 2 runs (90 to 128 atoms): 193 to 423 s each on 16 vCPUs (Intel Xeon).", "optB88-vdW single point on a slab, with a search for lower electronic states, 2 runs (90 to 128 atoms): 37 to 86 s each on 16 vCPUs (AMD EPYC, Intel Xeon).", "RPBE single point on a slab, with a search for lower electronic states, 2 runs (90 to 128 atoms): 56 to 119 s each on 16 vCPUs (Intel Xeon).", "rev-vdW-DF2 force constants of an adsorbate by finite differences in the DFT code, 7 runs (128 atoms): 730 to 2,390 s each on 16 vCPUs (AMD EPYC, Intel Xeon)."]}